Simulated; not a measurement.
{"material": "Ca₀.₅Pb₀.₅Hf₀.₂₅Sn₀.₇₅O₃/K₀.₅Na₀.₅NbO₃ on NdScO₃(001)", "family": "junctions of perovskite oxides", "design": {"substrate": "NdScO3", "face": "001", "first": "Ca0.5Pb0.5Hf0.25Sn0.75O3", "second": "K0.5Na0.5NbO3"}, "junction": "Ca₀.₅Pb₀.₅Hf₀.₂₅Sn₀.₇₅O₃/K₀.₅Na₀.₅NbO₃ on NdScO₃(001)", "structure": "perovskite", "substrate": "NdScO₃", "face": "(001)", "method": {"program": "dft", "version": "0.2.0 for most permittivities and relaxations of superlattices", "settings": "PAW at 520 eV. Each layer is relaxed in r²SCAN as a strained bulk crystal. Its band edges are those of a dielectric-dependent hybrid, which is PBE0 with its share of exact exchange set once to the inverse of the layer's electronic permittivity in r²SCAN. r²SCAN adds the shifts from a finer k-mesh and from spin–orbit coupling. The potentials at the atoms of an r²SCAN superlattice line up the two layers, whose middles are held while the interfaces relax, and the barriers are the mean of its two interfaces'."}, "check_against_measurements": {"summary": "The barrier for holes was compared with five measured junctions (Schafranek et al., 2011; Treske et al., 2015; Baniecki et al., 2017; Kim et al., 2019; Hoffmann et al., 2026), which are too few for a verdict. Two of the five are photoemission values that their authors think 0.3 and 0.4 eV too small, and two more junctions were left out since laboratories disagree. Its mean error was 0.58 eV in a value, more than the measured values' mean size of 0.34 eV, and 0.43 eV in a change between two junctions, which beats predicting no change (0.73 eV) only through one of the five. Two barriers calculated as 1.1 eV were measured as 0.16 and 0.30 eV, and one calculated as −0.54 eV as 0.15 eV. HSE06, which hadn't been chosen beforehand, did better on the same five, with 0.37 eV in a value and 0.16 eV in a change. The barrier for electrons did worse than predicting no change, with a mean error of 1.2 eV on six junctions, whose values were derived from valence offsets and gaps, or from tunnelling fits that their authors call underestimates (Kim et al., 2017 and 2019; Cho et al., 2021). Alloys and the gaps are unchecked.", "properties": {"barrier for holes": {"bar": "missed, with too few cases, an error in a change of 0.43 eV, against a bar of 0.35 and 0.73 for predicting no change, and an error in a value of 0.58 eV, against a bar of 0.17", "least_change_taken_as_resolved": "0.75 eV"}}, "failed": {"barrier for electrons": "an error in a change of 0.83 eV, against a bar of 0.13 and 0.27 for predicting no change"}}, "warnings": "An alloy is one small ordered cell, the interfaces are undoped, and the atoms don't vibrate. Whether a layer could be grown, or would relax its strain, separate or take another structure, is untested. Each bulk layer keeps a centre of inversion, so a ferroelectric is calculated unpolarised. The superlattice's free planes can polarise. In five junctions with a titanate, barring their moves in the plane changed the r²SCAN line-up by up to 0.05 eV. Relaxed in the DFT code's r²SCAN, eleven alloys' lattice constants lay from 0.1% below to 0.8% above the interpolated ones, so an alloy's strains can be out by that much. Two B cations in equal amounts are in rock-salt order, whose gap may be far from a random alloy's. The layers share an AO plane at one interface and a BO₂ plane at the other, and the barriers are the mean of the two. Those planes leave no charge even where the cations' valences differ, so any electron gas is left out.", "definitions": "The barrier for electrons is the second layer's conduction edge less the first's, and that for holes is the first's valence edge less the second's. Of the four methods, the last is the result, and the only one that the check against measurements speaks of. The substrate only sets the lattice in the plane. Strain is positive under tension, against a lattice that in an alloy is interpolated linearly between calculated ones.", "barriers_from_the_first_layer_into_the_second_eV": {"r²SCAN": {"electrons": -1.758, "holes": 0.641}, "HSE06": {"electrons": -1.788, "holes": 0.834}, "dielectric-dependent hybrid": {"electrons": -1.848, "holes": 0.608}, "that hybrid with spin–orbit coupling": {"electrons": -1.867, "holes": 0.614}}, "calculated_alignment": "staggered (type II)", "layers": [{"material": "Ca₀.₅Pb₀.₅Hf₀.₂₅Sn₀.₇₅O₃", "is_an_ordered_model_of_an_alloy": true, "strains_along_the_cell_vectors_in_the_plane_percent": [-0.11, -0.11], "principal_strains_in_the_plane_percent": [-0.11, -0.11], "strain_along_the_growth_percent": 0.16, "mean_bonds_A": {"Hf–O": 2.08, "Sn–O": 2.065}, "mean_B_O_B_angles_degrees": {"in the plane": 153.2, "across the plane": 152.5}, "electronic_permittivity_r2scan": 4.69, "share_of_exact_exchange": 0.213, "orbitals_of_the_edges_r2scan": {"valence": {"O 2s": 0.006, "O 2p": 0.704, "Sn 5p": 0.008, "Pb 6s": 0.278}, "conduction": {"O 2s": 0.146, "O 2p": 0.271, "Hf 6s": 0.017, "Hf 5d": 0.011, "Sn 5s": 0.478, "Ca 4s": 0.025, "Pb 6s": 0.035, "Pb 6p": 0.013}}, "gap_eV": {"r²SCAN": 3.057, "HSE06": 3.772, "dielectric-dependent hybrid": 4.189, "that hybrid with spin–orbit coupling": 4.164}, "structure_before_relaxing_A": {"symbols": ["O", "O", "O", "O", "O", "O", "O", "O", "O", "O", "O", "O", "Hf", "Sn", "Sn", "Sn", "Ca", "Pb", "Ca", "Pb"], "cell": [[5.683, 0.0, 0.0], [0.0, 5.683, 0.0], [0.0, 0.0, 8.050095]], "positions": [[1.278675, 1.562825, -0.201264], [4.120175, 1.278675, 0.201264], [1.562825, 4.404325, -0.201264], [4.404325, 4.120175, 0.201264], [0.284134, 0.0, 2.012524], [2.557366, 2.8415, 2.012524], [1.278675, 1.562825, 4.226311], [4.120175, 1.278675, 3.823784], [1.562825, 4.404325, 4.226311], [4.404325, 4.120175, 3.823784], [-0.284134, 0.0, 6.037571], [3.125634, 2.8415, 6.037571], [0.0, 0.0, 0.0], [2.8415, 2.8415, 0.0], [0.0, 0.0, 4.025048], [2.8415, 2.8415, 4.025048], [2.8415, 0.0, 2.012524], [0.0, 2.8415, 2.012524], [2.8415, 0.0, 6.037571], [0.0, 2.8415, 6.037571]]}, "structure_after_relaxing_A": {"symbols": ["O", "O", "O", "O", "O", "O", "O", "O", "O", "O", "O", "O", "Hf", "Sn", "Sn", "Sn", "Ca", "Pb", "Ca", "Pb"], "cell": [[5.683, 0.0, 0.0], [0.0, 5.683, 0.0], [-0.003579, 0.015972, 8.057511]], "positions": [[1.23649, 1.629423, 7.738609], [3.989289, 1.168061, 0.361538], [1.690132, 4.530912, 7.695973], [4.442931, 4.069549, 0.318902], [0.503474, 0.002421, 2.028931], [2.419563, 3.075285, 2.023254], [1.224458, 1.618429, 4.370218], [3.990618, 1.171405, 3.631354], [1.688803, 4.527567, 4.426157], [4.454962, 4.080543, 3.687294], [5.175947, 0.013551, 6.02858], [3.259857, 2.623687, 6.034258], [0.0, -0.0, -0.0], [2.8415, 2.8415, -0.0], [-0.00179, 0.007986, 4.028756], [2.83971, 2.849486, 4.028756], [2.878914, -0.216483, 2.016214], [-0.056583, 2.725213, 2.02581], [2.800506, 0.232455, 6.041297], [0.053004, 2.973759, 6.031701]]}}, {"material": "K₀.₅Na₀.₅NbO₃", "is_an_ordered_model_of_an_alloy": true, "strains_along_the_cell_vectors_in_the_plane_percent": [1.99, 1.99], "principal_strains_in_the_plane_percent": [1.99, 1.99], "strain_along_the_growth_percent": 0.39, "mean_bonds_A": {"Nb–O": 1.999}, "mean_B_O_B_angles_degrees": {"in the plane": 179.0, "across the plane": 180.0}, "electronic_permittivity_r2scan": 5.65, "share_of_exact_exchange": 0.177, "orbitals_of_the_edges_r2scan": {"valence": {"O 2p": 0.999}, "conduction": {"Nb 4d": 0.999}}, "gap_eV": {"r²SCAN": 1.94, "HSE06": 2.818, "dielectric-dependent hybrid": 2.95, "that hybrid with spin–orbit coupling": 2.911}, "structure_before_relaxing_A": {"symbols": ["O", "O", "O", "O", "O", "O", "O", "O", "O", "O", "O", "O", "Nb", "Nb", "Nb", "Nb", "K", "Na", "K", "Na"], "cell": [[5.683, 0.0, 0.0], [0.0, 5.683, 0.0], [0.0, 0.0, 7.787289]], "positions": [[1.278675, 1.562825, -0.194682], [4.120175, 1.278675, 0.194682], [1.562825, 4.404325, -0.194682], [4.404325, 4.120175, 0.194682], [0.28415, 0.0, 1.946822], [2.55735, 2.8415, 1.946822], [1.278675, 1.562825, 4.088327], [4.120175, 1.278675, 3.698962], [1.562825, 4.404325, 4.088327], [4.404325, 4.120175, 3.698962], [-0.28415, 0.0, 5.840467], [3.12565, 2.8415, 5.840467], [0.0, 0.0, 0.0], [2.8415, 2.8415, 0.0], [0.0, 0.0, 3.893644], [2.8415, 2.8415, 3.893644], [2.8415, 0.0, 1.946822], [0.0, 2.8415, 1.946822], [2.8415, 0.0, 5.840467], [0.0, 2.8415, 5.840467]]}, "structure_after_relaxing_A": {"symbols": ["O", "O", "O", "O", "O", "O", "O", "O", "O", "O", "O", "O", "Nb", "Nb", "Nb", "Nb", "K", "Na", "K", "Na"], "cell": [[5.683, 0.0, 0.0], [0.0, 5.683, 0.0], [0.0, 0.0, 7.910912]], "positions": [[1.408526, 1.432959, 7.910966], [4.274865, 1.433348, -3e-05], [1.408135, 4.249652, 7.910941], [4.274474, 4.250041, -5.5e-05], [-8.8e-05, 6.8e-05, 1.977728], [2.84189, 2.841504, 1.977728], [1.408526, 1.432959, 3.955401], [4.274865, 1.433348, 3.955486], [1.408135, 4.249652, 3.955426], [4.274474, 4.250041, 3.955511], [5.683088, -6.8e-05, 5.933184], [2.84111, 2.841496, 5.933184], [-0.0, -0.0, -0.0], [2.8415, 2.8415, -0.0], [-0.0, -0.0, 3.955456], [2.8415, 2.8415, 3.955456], [2.841459, -1.8e-05, 1.977728], [0.000907, 2.841907, 1.977728], [2.841541, 1.8e-05, 5.933184], [-0.000907, 2.841093, 5.933184]]}}], "superlattice": {"thicknesses_A": {"Ca₀.₅Pb₀.₅Hf₀.₂₅Sn₀.₇₅O₃": 22.2, "K₀.₅Na₀.₅NbO₃": 25.7}, "atoms_held": [1, 3, 6, 8, 11, 14, 17, 20, 23, 26, 29, 31, 34, 36, 39, 42, 45, 48, 51, 53, 56, 59, 63, 66, 70, 73, 76, 79, 82, 85, 89, 92, 95, 98, 102, 105, 108, 111, 115, 118], "structure_before_relaxing_A": {"symbols": ["O", "O", "O", "O", "O", "O", "O", "O", "O", "O", "O", "O", "O", "O", "O", "O", "O", "O", "O", "O", "O", "O", "O", "O", "O", "O", "O", "O", "O", "O", "O", "O", "O", "Hf", "Hf", "Hf", "Sn", "Sn", "Sn", "Sn", "Sn", "Sn", "Sn", "Sn", "Ca", "Ca", "Ca", "Pb", "Pb", "Pb", "Ca", "Ca", "Pb", "Pb", "Pb", "O", "O", "O", "O", "O", "O", "O", "O", "O", "O", "O", "O", "O", "O", "O", "O", "O", "O", "O", "O", "O", "O", "O", "O", "O", "O", "O", "O", "O", "O", "O", "O", "O", "O", "O", "O", "O", "O", "O", "Nb", "Nb", "Nb", "Nb", "Nb", "Nb", "Nb", "Nb", "Nb", "Nb", "Nb", "Nb", "Nb", "K", "K", "K", "Na", "Na", "Na", "K", "K", "K", "K", "Na", "Na", "Na"], "cell": [[5.683, 0.0, 0.0], [0.0, 5.683, 0.0], [-0.009842, 0.043923, 47.868619]], "positions": [[1.230227, 1.657374, 47.549717], [1.23649, 1.629423, 7.738609], [1.232911, 1.645395, 15.79612], [3.98571, 1.184033, 8.419049], [3.982131, 1.200005, 16.47656], [1.683869, 4.558863, 47.507081], [1.690132, 4.530912, 7.695973], [1.686553, 4.546884, 15.753484], [4.439352, 4.085521, 8.376413], [4.435773, 4.101493, 16.433924], [0.503474, 0.002421, 2.028931], [0.499895, 0.018393, 10.086442], [0.496316, 0.034365, 18.143953], [2.419563, 3.075285, 2.023254], [2.415984, 3.091257, 10.080765], [2.412405, 3.107229, 18.138276], [1.224458, 1.618429, 4.370218], [1.220879, 1.634401, 12.427729], [1.2173, 1.650373, 20.48524], [3.990618, 1.171405, 3.631354], [3.987039, 1.187377, 11.688865], [3.98346, 1.203349, 19.746376], [1.688803, 4.527567, 4.426157], [1.685224, 4.543539, 12.483668], [1.681645, 4.559511, 20.541179], [4.454962, 4.080543, 3.687294], [4.451383, 4.096515, 11.744805], [4.447804, 4.112487, 19.802316], [5.175947, 0.013551, 6.02858], [5.172368, 0.029523, 14.086091], [3.259857, 2.623687, 6.034258], [3.256278, 2.639659, 14.091769], [3.252699, 2.655631, 22.14928], [0.0, -0.0, -0.0], [5.679421, 0.015972, 8.057511], [5.675842, 0.031944, 16.115022], [2.837921, 2.857472, 8.057511], [2.834342, 2.873444, 16.115022], [5.68121, 0.007986, 4.028756], [5.677631, 0.023958, 12.086267], [5.674052, 0.03993, 20.143778], [2.83971, 2.849486, 4.028756], [2.836131, 2.865458, 12.086267], [2.832552, 2.88143, 20.143778], [2.878914, 5.466517, 2.016214], [2.875335, 5.482489, 10.073725], [2.871756, 5.498461, 18.131236], [5.626417, 2.725213, 2.02581], [5.622838, 2.741185, 10.083321], [5.619259, 2.757157, 18.140832], [2.800506, 0.232455, 6.041297], [2.796927, 0.248427, 14.098808], [0.053004, 2.973759, 6.031701], [0.049425, 2.989731, 14.089212], [0.045846, 3.005703, 22.146723], [1.398684, 1.476882, 24.135937], [1.398684, 1.476882, 32.046849], [1.398684, 1.476882, 39.957761], [4.265023, 1.477271, 24.135853], [4.265023, 1.477271, 32.046765], [4.265023, 1.477271, 39.957677], [4.265023, 1.477271, 47.868589], [1.398293, 4.293575, 24.135912], [1.398293, 4.293575, 32.046824], [1.398293, 4.293575, 39.957736], [4.264632, 4.293964, 24.135828], [4.264632, 4.293964, 32.04674], [4.264632, 4.293964, 39.957652], [4.264632, 4.293964, 47.868564], [5.67307, 0.043991, 26.113611], [5.67307, 0.043991, 34.024523], [5.67307, 0.043991, 41.935435], [2.832048, 2.885427, 26.113611], [2.832048, 2.885427, 34.024523], [2.832048, 2.885427, 41.935435], [1.398684, 1.476882, 28.091284], [1.398684, 1.476882, 36.002196], [1.398684, 1.476882, 43.913108], [4.265023, 1.477271, 28.091369], [4.265023, 1.477271, 36.002281], [4.265023, 1.477271, 43.913193], [1.398293, 4.293575, 28.091309], [1.398293, 4.293575, 36.002221], [1.398293, 4.293575, 43.913133], [4.264632, 4.293964, 28.091394], [4.264632, 4.293964, 36.002306], [4.264632, 4.293964, 43.913218], [5.673246, 0.043855, 22.158155], [5.673246, 0.043855, 30.069067], [5.673246, 0.043855, 37.979979], [5.673246, 0.043855, 45.890891], [2.831268, 2.885419, 30.069067], [2.831268, 2.885419, 37.979979], [2.831268, 2.885419, 45.890891], [5.673158, 0.043923, 24.135883], [5.673158, 0.043923, 32.046795], [5.673158, 0.043923, 39.957707], [2.831658, 2.885423, 24.135883], [2.831658, 2.885423, 32.046795], [2.831658, 2.885423, 39.957707], [2.8415, 2.8415, 0.0], [5.673158, 0.043923, 28.091339], [5.673158, 0.043923, 36.002251], [5.673158, 0.043923, 43.913163], [2.831658, 2.885423, 28.091339], [2.831658, 2.885423, 36.002251], [2.831658, 2.885423, 43.913163], [2.831617, 0.043905, 26.113611], [2.831617, 0.043905, 34.024523], [2.831617, 0.043905, 41.935435], [5.674065, 2.88583, 26.113611], [5.674065, 2.88583, 34.024523], [5.674065, 2.88583, 41.935435], [2.831699, 0.043941, 22.158155], [2.831699, 0.043941, 30.069067], [2.831699, 0.043941, 37.979979], [2.831699, 0.043941, 45.890891], [5.672251, 2.885016, 30.069067], [5.672251, 2.885016, 37.979979], [5.672251, 2.885016, 45.890891]]}, "structure_after_relaxing_A": {"symbols": ["O", "O", "O", "O", "O", "O", "O", "O", "O", "O", "O", "O", "O", "O", "O", "O", "O", "O", "O", "O", "O", "O", "O", "O", "O", "O", "O", "O", "O", "O", "O", "O", "O", "Hf", "Hf", "Hf", "Sn", "Sn", "Sn", "Sn", "Sn", "Sn", "Sn", "Sn", "Ca", "Ca", "Ca", "Pb", "Pb", "Pb", "Ca", "Ca", "Pb", "Pb", "Pb", "O", "O", "O", "O", "O", "O", "O", "O", "O", "O", "O", "O", "O", "O", "O", "O", "O", "O", "O", "O", "O", "O", "O", "O", "O", "O", "O", "O", "O", "O", "O", "O", "O", "O", "O", "O", "O", "O", "O", "Nb", "Nb", "Nb", "Nb", "Nb", "Nb", "Nb", "Nb", "Nb", "Nb", "Nb", "Nb", "Nb", "K", "K", "K", "Na", "Na", "Na", "K", "K", "K", "K", "Na", "Na", "Na"], "cell": [[5.683, 0.0, 0.0], [0.0, 5.683, 0.0], [-0.009842, 0.043923, 47.868619]], "positions": [[1.22051, 1.730967, 47.675204], [1.23649, 1.629423, 7.738609], [1.213622, 1.661191, 15.816289], [3.98571, 1.184033, 8.419049], [3.955234, 1.178967, 16.456246], [1.605675, 4.465582, 47.783417], [1.690132, 4.530912, 7.695973], [1.69146, 4.559356, 15.772489], [4.439352, 4.085521, 8.376413], [4.438608, 4.095608, 16.408019], [0.471804, 0.071162, 2.040827], [0.499895, 0.018393, 10.086442], [0.441919, 0.036707, 18.130915], [2.481883, 2.995146, 2.003141], [2.415984, 3.091257, 10.080765], [2.460203, 3.09023, 18.125005], [1.214763, 1.622473, 4.379923], [1.220879, 1.634401, 12.427729], [1.124532, 1.698844, 20.347602], [3.985301, 1.173066, 3.624672], [3.987039, 1.187377, 11.688865], [3.980184, 1.183888, 19.778011], [1.68363, 4.53248, 4.387434], [1.685224, 4.543539, 12.483668], [1.540028, 4.420157, 20.387146], [4.437343, 4.089015, 3.678998], [4.451383, 4.096515, 11.744805], [4.447167, 4.061949, 20.001154], [5.169998, 0.018865, 6.030521], [5.172368, 0.029523, 14.086091], [3.256608, 2.626359, 6.032389], [3.256278, 2.639659, 14.091769], [3.069626, 2.820306, 22.223487], [0.004921, -0.032699, 0.015918], [5.679421, 0.015972, 8.057511], [5.654354, 0.033572, 16.104655], [2.837921, 2.857472, 8.057511], [2.839975, 2.8719, 16.106774], [5.66506, 0.012109, 4.032711], [5.677631, 0.023958, 12.086267], [5.672268, 0.029799, 20.134061], [2.835106, 2.843408, 4.025734], [2.836131, 2.865458, 12.086267], [2.801704, 2.835817, 20.144255], [2.855442, 5.442055, 2.003488], [2.875335, 5.482489, 10.073725], [2.823457, 5.497416, 18.093387], [5.607493, 2.72441, 1.980151], [5.622838, 2.741185, 10.083321], [5.663231, 2.768718, 18.176585], [2.791603, 0.229744, 6.032855], [2.796927, 0.248427, 14.098808], [0.04771, 2.968069, 6.029724], [0.049425, 2.989731, 14.089212], [-0.020817, 3.010948, 22.065808], [1.456883, 1.474761, 24.132865], [1.398684, 1.476882, 32.046849], [1.398017, 1.510245, 39.92902], [4.326971, 1.501701, 24.3113], [4.265023, 1.477271, 32.046765], [4.253282, 1.502937, 39.980659], [4.002283, 1.337946, 48.212877], [1.448123, 4.294707, 24.087223], [1.398293, 4.293575, 32.046824], [1.405766, 4.321588, 39.93122], [4.298816, 4.31853, 24.264015], [4.264632, 4.293964, 32.04674], [4.274476, 4.311835, 39.977996], [4.313431, 4.197453, 48.146335], [5.775514, 0.010514, 26.151528], [5.67307, 0.043991, 34.024523], [5.746649, 0.124966, 41.923575], [2.840113, 2.905308, 26.142352], [2.832048, 2.885427, 34.024523], [2.754229, 2.908464, 41.933119], [1.419419, 1.479898, 28.135828], [1.398684, 1.476882, 36.002196], [1.43883, 1.504982, 43.980404], [4.290504, 1.473427, 28.067689], [4.265023, 1.477271, 36.002281], [4.284131, 1.508024, 43.803773], [1.418408, 4.290978, 28.157571], [1.398293, 4.293575, 36.002221], [1.415019, 4.302712, 43.991045], [4.287226, 4.301831, 28.088073], [4.264632, 4.293964, 36.002306], [4.280653, 4.30703, 43.819341], [5.516858, 0.053523, 22.220792], [5.670725, 0.053156, 30.080199], [5.673246, 0.043855, 37.979979], [5.535356, 0.119073, 45.826946], [2.916389, 2.879545, 30.075011], [2.831268, 2.885419, 37.979979], [3.083384, 2.881321, 45.906637], [5.536119, 0.075229, 24.183536], [5.673158, 0.043923, 32.046795], [5.682768, -0.12368, 39.967497], [2.712866, 2.894789, 24.170028], [2.831658, 2.885423, 32.046795], [2.827978, 2.7324, 39.949286], [2.775328, 2.809204, -0.034383], [5.514201, 0.047928, 28.102002], [5.673158, 0.043923, 36.002251], [5.684978, -0.141895, 43.921175], [2.647551, 2.88993, 28.115327], [2.831658, 2.885423, 36.002251], [2.865001, 2.727661, 43.881955], [2.754887, 0.048249, 26.151153], [2.831617, 0.043905, 34.024523], [2.839067, -0.042551, 41.92443], [5.379736, 2.93073, 26.191997], [5.674065, 2.88583, 34.024523], [5.70727, 2.586042, 41.903633], [2.797496, 0.074391, 22.176503], [2.790215, 0.045069, 30.094445], [2.831699, 0.043941, 37.979979], [2.849502, 0.007327, 45.857402], [5.49306, 2.8843, 30.117355], [5.672251, 2.885016, 37.979979], [5.650675, 2.653214, 45.715351]]}}, "run_times": ["r²SCAN relaxation of a strained layer in the DFT code, 4 runs (20 atoms): 27 to 89 s each on 16 vCPUs (AMD EPYC, Intel Xeon).", "r²SCAN bands and permittivity of a strained layer in the DFT code, 2 runs (20 atoms): 54 to 164 s each on 16 vCPUs (AMD EPYC, Intel Xeon).", "r²SCAN, HSE06, dielectric-dependent hybrid and spin–orbit levels of a strained layer in the DFT code, 2 runs (20 atoms): 191 to 214 s each on 16 vCPUs (AMD EPYC).", "r²SCAN relaxation of the superlattice (120 atoms): 309 s on 16 vCPUs (AMD EPYC)."]}